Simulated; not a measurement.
{"formula": "Sr2Si", "space_group": "Pnma", "property": "point defect", "of": {"defect": "Ni on Sr's site", "site": ["Sr", "4c", 0.1506, 0.25, 0.5785]}, "method": {"name": "HSE06 supercell at one k-point, with the atoms held where r²SCAN left them after a search in PBEsol, and corrected for its size", "program": "VASP 6.6.1, with our DFT code for the band gap and the permittivities, and pydefect 0.10.1 for the correction", "known_error": "Twelve levels of V to Ni in five semiconductors, none an oxide or halide, lay 0.2 eV too near the valence band on average and up to 0.75."}, "notes": ["VASP then ran HSE06 on five of the defect's structures and on the perfect cell, with the atoms held. Those are the states that were stable in r²SCAN or might become so, with any other spin that lay lowest in PBEsol but that neither of the two could hold, and the hybrid hasn't tested any other charge. The valence-band top is the perfect cell's highest level, moved by r²SCAN's step from its k-point to the true top, and the gap of 0.8 eV is HSE06's by our DFT code.", "An electron that might trap itself beside it wasn't sought. Only the nearest neighbours are listed, so longer bonds may be left out."], "caution": "Some of these results are doubtful; see the notes after them.", "values": {"host_band_gap_eV": 0.82, "stable_charges": [2, -1], "further_charges_may_be_stable": true, "transition_levels": [{"charges": "+2/-1", "above_valence_band_eV": 0.27, "below_conduction_band_eV": 0.54}]}, "structure": {"cell": {"a": 8.132, "b": 5.142, "c": 9.58}, "sites": [["Sr", "4c", 0.0187, 0.25, 0.1739], ["Sr", "4c", 0.1506, 0.25, 0.5785], ["Si", "4c", 0.2532, 0.25, 0.8985]], "relaxed_in": "r²SCAN", "starting_structure": "a measured one from the Crystallography Open Database"}, "ground_state": {"method": "r²SCAN", "program": "our DFT code", "energy_above_hull_meV_per_atom": 0, "magnetic_order": "none"}, "notes_on_the_results": {"notes": ["Charges from +2 to −2 were calculated, in a supercell of 48 atoms whose images lie 12.6 Å apart. There, at one mean-value k-point, away from Γ, VASP relaxed 31 defect structures with PBEsol, and then, with r²SCAN, the best at each charge that the defect held. A relaxation stops, often at its first step in the second functional, once it is predicted to gain under 4 meV more in the first or 8 meV in the second, and that gain is counted. One that runs out of steps may have up to 50 meV left. The size correction (after Kumagai and Oba) uses a static permittivity of 22 to 26 by axis. Of two sites it is on the one that is lowest at a charge of 0, by 0.30 eV in PBEsol. Its other charges were started only there, and on another site its levels may differ.", "As the Fermi level rises through the gap, the defect's charge goes from +2 to −1. (+2/−1) lies 0.27 eV above the valence-band top and 0.54 eV below the conduction-band bottom. It takes more than one electron at once, but there the charge +1 lies 0.08 eV higher and 0 lies 0.00 eV higher, so near that a negative U isn't shown.", "Counting from the valence-band top, the study from r²SCAN's energies, in the same gap, has (+2/0) at 0.39 eV; (0/−1) at 0.51 eV.", "At a charge of −1, with one unpaired electron and 96% of the atoms' spin on one Ni, it has 2 Si at 2.32 to 2.40 Å and 4 Sr at 2.85 to 3.83 Å, where Sr had 4 Si at 3.18 to 3.24 Å and 7 Sr at 3.76 to 3.86 Å (of which 3 Sr are now 4.02 to 4.79 Å away and 2 Si are now 4.01 to 4.19 Å away), and lies 1.2 Å off the site. At a charge of +2, with two unpaired electrons and 63% of the atoms' spin on one Ni, it has 3 Si at 2.21 to 2.55 Å and 5 Sr at 2.85 to 3.95 Å, where Sr had 4 Si at 3.18 to 3.24 Å and 7 Sr at 3.76 to 3.86 Å (of which 2 Sr are now 4.71 to 5.15 Å away and 1 Si is now 4.08 Å away), and lies 1.3 Å off the site, and one Si atom has moved 3.4 Å towards the defect's site, and two Si have formed a bond of 2.46 Å.", "Where Ni has a partly filled d or f shell, its levels are less sure, since its structures and spins come from semilocal functionals, and a hybrid too can misplace such a shell. That near the valence-band top, and at so high a charge, (+2/−1) may not lie in the gap at all, given the error of the correction for the cell's size.", "In r²SCAN another spin lay about as low at a charge of +2. The hybrid may not have been run with that spin, so such a charge may be more stable than it seems here.", "The remaining notes are on the crystal's structure and ground state.", "At its size, the gap in r²SCAN is typically 20 to 40% too narrow, by our tests, and can be under half the real one."]}, "run_times": {"this_property": ["Our DFT code, r²SCAN single point (12 atoms, 24 k-points): 4 s on 4 vCPUs (Intel Xeon 6975P-C).", "Our DFT code, HSE06 single point with band energies (12 atoms, 54 k-points, bands at 3 k-points): 86 s on 32 vCPUs (AMD EPYC).", "Our DFT code, r²SCAN single point with band energies (12 atoms, 54 k-points, bands at 4 k-points): 6 s on 4 vCPUs (AMD EPYC 9R45).", "Our DFT code, r²SCAN DFPT Γ-point phonons, permittivity and Born charges with their ground state (12 atoms, 108 k-points, further k-points of its own for the field's response): 5.6 min on 4 vCPUs (Intel Xeon 6975P-C).", "pydefect, finite-size charge corrections, 36 runs: 2 to 3 s each on 4 vCPUs (AMD EPYC), summing to 91 s.", "Its runs, timed or not, include those on the perfect crystal, and the semilocal search for the defect's structures."]}}